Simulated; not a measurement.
{"conductor": "TiAl (L10)", "space_group": "P4/mmm (123)", "shape": "a free-standing wire along [001]", "atoms_in_the_bare_cut's_repeat": "Al6Ti6", "nominal_diameter_nm_at_r²SCAN's_lattice": 0.78, "series": ["The wires of TiAl (L10) along [001]", "Conductors' bare wires of about 0.8 nm in diameter"], "about": "The ballistic conductance counts the channels that are open along the current, with the atoms at rest. It's the most that this perfect periodic structure could pass, with ideal contacts, and isn't a resistivity: a real line conducts far less once it's longer than a mean free path, and roughness can scatter its surface's states most.", "method": "Plane-wave PAW DFT in VASP, in r²SCAN, PBEsol and RPBE, at 450 eV, with the datasets Al and Ti_pv, about 11 Å of vacuum and no dipole correction. The structure is r²SCAN's, and in PBEsol and RPBE it's scaled evenly to that method's own bulk volume, without being relaxed again. The self-consistent run, which gives the work function, has a Gaussian smearing of 0.06 eV, and k-points that span 60 Å or more. In its fixed potential we took the bands and their slopes at 72 k-points in r²SCAN, on a mesh that is 5 times as fine near the Fermi level. Our own script then continued each level linearly across its cell of that mesh, found the chemical potential at 300 K, and averaged the number of open channels over the electrons' energies. The bulk's values are calculated likewise, along the same direction. The nominal diameter and cross-section are those of a cylinder that holds the conductor's atoms at the bulk's mean volume for an atom. The excess energy is at 0 K, over as much of the bulk crystal as its atoms make. 1 fΩ m² is 10⁻¹⁵ Ω m², and one quantum is 77.5 µS.", "structure_found_by": "Of the round cuts of about this diameter through the crystal, we took the one that breaks the fewest bonds for its girth and keeps near the formula, by a count of bonds and not by DFT. It keeps r²SCAN's bulk lattice along its axis, in the shortest repeat. PBEsol relaxed all its atoms, both as cut and from a shaken start with no symmetry. The shaken one ended no lower, to within 5 meV, so r²SCAN then relaxed the other. Longer repeats and other packings weren't searched, so it needn't be the lowest form, and a real wire might reconstruct or break up. r²SCAN's relaxation has 0.1 eV of smearing, and k-points that span 80 Å or more. With those it also tried a start with parallel moments and one with mixed signs. The cell is 0.777 eV lower with moments, so it was relaxed again with them, and the other methods start from those. Each method's final run also started from larger moments, whose state is taken, with no further relaxation, if it's over 3 meV lower. r²SCAN was also searched again with its final run's settings, from parallel and mixed moments, and the lowest settled state is taken if it's over 3 meV lower, in that method alone and with no further relaxation. Another magnetic order may be lower still.", "tests": "Our sums gave free electrons' exact conductance within 1% in one, two and three dimensions, but they can miscount at a node or a small gap, usually upwards, unless the mesh there is very fine. Several metals' bulk conductances are within about 1% of those that a second code, our DFT code, gave by another method, and CoSi's and CuAl2's within 3%. A finer mesh moved most tested bulks' by at most about 1%. In six wires, of Cu, Ru, Mo, NiAl, CoSi and NbAs, a cutoff of 600 eV, 5 Å more vacuum or denser k-points in the self-consistent run moved r²SCAN's conductance by at most 1.3%, its excess energy by 0.2% and its work function by 0.09 eV (2%). Two other settings matter more. ", "lab_check": "The conductance hasn't been checked against measurements. The work functions missed our check, on 24 clean faces of ten elements, in films of 1.5 nm or more, against Derry, Kern and Worth's recommended values (as arXiv:1902.07811 quotes them). On average r²SCAN's were 0.28 eV (5.9%) off, PBEsol's 0.20 eV (4.2%) and RPBE's 0.41 eV (8.7%), mostly too low, where our mark was 5%. Their changes between faces were 38 to 43% off, against a mark of 35%, though about 89% had the right sign.", "doubts": ["Its planes and directions are indexed in the four-atom, face-centred cell.", "Some of these results are doubtful; see the notes after them."], "results": {"r²SCAN": {"ballistic_conductance_along": {"[001]": {"in_quanta_of_2e2_over_h": 0.498, "per_area_of_the_cross_section_per_fOhm_m2": 0.0813, "the_bulk's_per_fOhm_m2": 0.711, "over_the_bulk's": 0.114, "quanta_with_the_chemical_potential_shifted_by_eV": {"-0.2": 3.85, "-0.1": 2.02, "+0.1": 3.05, "+0.2": 4.52}, "conductivity_over_the_bulk's_if_all_states_had_one_lifetime": 0.0539}}, "gap_eV": 0.12, "density_of_states_at_the_chemical_potential_per_eV_and_atom_of_the_conductor": 0.167, "the_bulk's_density_of_states": 0.778, "work_function_eV": 3.4, "excess_energy_eV_per_atom": 1.106, "excess_energy_per_nominal_surface_J_m2": 2.14, "moments_in_the_atoms'_spheres_muB": {"least": -1.31, "most": 1.31, "sum": 0.0}}, "PBEsol": {"lengths_scaled_by": 0.9942, "ballistic_conductance_along": {"[001]": {"in_quanta_of_2e2_over_h": 2.84, "per_area_of_the_cross_section_per_fOhm_m2": 0.47, "the_bulk's_per_fOhm_m2": 0.742, "over_the_bulk's": 0.634, "quanta_with_the_chemical_potential_shifted_by_eV": {"-0.2": 5.83, "-0.1": 4.4, "+0.1": 2.95, "+0.2": 5.59}, "percent_in_the_up_spin": 50, "conductivity_over_the_bulk's_if_all_states_had_one_lifetime": 0.387}}, "density_of_states_at_the_chemical_potential_per_eV_and_atom_of_the_conductor": 0.704, "the_bulk's_density_of_states": 0.891, "work_function_eV": 3.47, "excess_energy_eV_per_atom": 1.17, "excess_energy_per_nominal_surface_J_m2": 2.29, "moments_in_the_atoms'_spheres_muB": {"least": -1.01, "most": 1.01, "sum": 0.0}}, "RPBE": {"lengths_scaled_by": 1.0112, "ballistic_conductance_along": {"[001]": {"in_quanta_of_2e2_over_h": 1.92, "per_area_of_the_cross_section_per_fOhm_m2": 0.307, "the_bulk's_per_fOhm_m2": 0.716, "over_the_bulk's": 0.429, "quanta_with_the_chemical_potential_shifted_by_eV": {"-0.2": 4.85, "-0.1": 3.46, "+0.1": 3.44, "+0.2": 5.53}, "percent_in_the_up_spin": 50, "conductivity_over_the_bulk's_if_all_states_had_one_lifetime": 0.234}}, "density_of_states_at_the_chemical_potential_per_eV_and_atom_of_the_conductor": 0.597, "the_bulk's_density_of_states": 0.905, "work_function_eV": 3.33, "excess_energy_eV_per_atom": 0.996, "excess_energy_per_nominal_surface_J_m2": 1.89, "moments_in_the_atoms'_spheres_muB": {"least": -1.13, "most": 1.13, "sum": 0.0}}}, "agreement_on_the_conductance_per_area": {"[001]": {"range_across_methods_as_percent_of_their_mean": 136, "it_is": "below the bulk's in every method"}}, "inside_the_wire": {"about": "In r²SCAN.", "a_bond_joins_atoms_of_the_ideal_cut_within_A": 3.37, "percent_of_the_bulk's_bonds_lost": 36, "mean_change_in_a_bond's_length_percent": -2.7, "widest_distance_across_between_nuclei_A": 6.1, "percent_of_atoms_that_lost_a_bond": 100}, "structure_in_r²SCAN": {"repeat_A": [[4.0631, 0.0, 0.0]], "currents'_directions": {"[001]": [1.0, 0.0, 0.0]}, "atoms_A": [["Al", 0.0, 4.325, 6.112], ["Ti", 2.031, 5.798, 7.492], ["Ti", 2.032, 2.852, 7.49], ["Al", 0.0, 4.325, 8.87], ["Ti", 2.032, 5.732, 4.878], ["Ti", 2.032, 2.919, 4.878], ["Al", 0.0, 7.054, 6.157], ["Al", 0.0, 1.597, 6.157], ["Al", 0.0, 7.053, 8.825], ["Al", 0.0, 1.596, 8.825], ["Ti", 2.032, 5.731, 10.104], ["Ti", 2.032, 2.918, 10.104]], "their_moments_muB": [0.05, 0.0, 0.0, -0.05, -1.3, -1.3, 0.04, 0.04, -0.04, -0.04, 1.3, 1.3]}, "notes_on_the_results": {"doubts": ["It has moments in r²SCAN, unlike the bulk in these runs. r²SCAN tends to overestimate a metal's moments, so they may be too large or spurious.", "In r²SCAN it has a gap, so only thermal carriers conduct, and their number is very unsure, as these functionals usually underestimate gaps. The work function is then counted from within that gap.", "In PBEsol and RPBE the conductance changes by over half within 0.1 eV of the chemical potential, so a small error in the levels would move it much."]}, "run_times": ["r²SCAN relaxation of a bulk crystal, in VASP (2 atoms): 24 s on 16 vCPUs (AMD EPYC).", "r²SCAN bands of a bulk crystal, in VASP (2 atoms): 629 s on 16 vCPUs (Intel Xeon).", "PBEsol relaxation of a bulk crystal, in VASP, 2 runs (2 atoms): 21 to 22 s each on 16 vCPUs (AMD EPYC).", "PBEsol bands of a bulk crystal, in VASP (2 atoms): 284 s on 16 vCPUs (AMD EPYC).", "RPBE relaxation of a bulk crystal, in VASP, 2 runs (2 atoms): 9 to 23 s each on 16 vCPUs (AMD EPYC).", "RPBE bands of a bulk crystal, in VASP (2 atoms): 62 s on 16 vCPUs (AMD EPYC).", "PBEsol relaxation of a wire, in VASP, 2 runs (12 atoms): 96 to 116 s each on 32 vCPUs (AMD EPYC).", "r²SCAN relaxation of a wire, in VASP, 2 runs (12 atoms): 238 to 641 s each on 32 vCPUs (AMD EPYC, Intel Xeon).", "r²SCAN single point of a wire, in VASP, 5 runs (12 atoms): 174 to 441 s each on 32 vCPUs (AMD EPYC, Intel Xeon).", "r²SCAN bands of a wire, in VASP (12 atoms): 1,085 s on 32 vCPUs (AMD EPYC).", "r²SCAN single point of a bulk crystal, in VASP (2 atoms): 54 s on 16 vCPUs (Intel Xeon).", "PBEsol bands of a wire, in VASP (12 atoms): 403 s on 32 vCPUs (AMD EPYC).", "PBEsol single point of a wire, in VASP (12 atoms): 87 s on 32 vCPUs (AMD EPYC).", "PBEsol single point of a bulk crystal, in VASP (2 atoms): 18 s on 16 vCPUs (AMD EPYC).", "RPBE bands of a wire, in VASP (12 atoms): 567 s on 32 vCPUs (AMD EPYC).", "RPBE single point of a wire, in VASP (12 atoms): 69 s on 32 vCPUs (AMD EPYC).", "RPBE single point of a bulk crystal, in VASP (2 atoms): 15 s on 16 vCPUs (AMD EPYC)."]}